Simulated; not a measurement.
{"formula": "Sn6P2TeSe3", "space_group": "C2/m", "property": "relaxed structure and formation energy", "method": {"name": "r²SCAN+rVV10", "program": "dft"}, "notes": ["A learned potential took the relaxation's first steps, and DFT finished it. No distortion of lower symmetry was looked for, except any that an order of spins or orbitals brings, so the crystal may be unstable against one.", "The values with spin–orbit coupling rest on a further run, with no atom moved. All the others leave it out.", "The hull is built from a list of measured and predicted phases of these elements, in the same method. Most of those were relaxed by a learned potential and then loosely by DFT, which in a few left the potential's cell as it was.", "The states at the Fermi level are averaged over about 0.1 eV.", "A label such as Sn1 counts that element's sites, in the structure's order.", "Our list of phases has no other structure of this formula, so none was compared."], "values": {"formation_energy_eV_per_atom": -0.225, "energy_above_hull_meV_per_atom": 83, "cohesive_energy_eV_per_atom": 3.43, "band_gap_eV": 0.0, "states_at_fermi_level_per_eV_per_atom": 0.37, "unenhanced_sommerfeld_coefficient_mJ_per_K2_per_mol_of_atoms": 0.88, "density_g_per_cm3": 6.18, "volume_Å3_per_atom": 25.5, "magnetic_order": "none", "formation_energy_with_spin_orbit_eV_per_atom": -0.216, "band_gap_with_spin_orbit_eV": 0.0, "states_at_fermi_level_with_spin_orbit_per_eV_per_atom": 0.38, "dimensions_of_bonding": 3, "is_polar": false, "nearest_neighbours_Å": {"Sn–P": 2.77, "Sn–Se": 2.84, "Sn–Te": 3.03}, "neighbours": {"Sn1": "3 Se (1 at 2.84 and 2 at 3.04 Å), 2 P at 2.85 Å and 1 Te at 3.11 Å [SnSe₃P₂Te octahedron, angles 85 to 95°]", "Sn2": "3 P (1 at 2.77 and 2 at 2.84 Å) and 3 Se (2 at 3.04 and 1 at 3.11 Å) [SnP₃Se₃ octahedron, angles 85 to 94°]", "Sn3": "1 P at 2.81 Å, 3 Se (2 at 2.86 and 1 at 3.10 Å) and 2 Te at 3.03 Å [SnPSe₃Te₂ octahedron, angles 85 to 95°]", "P": "6 Sn at 2.77 to 2.85 Å", "Te": "6 Sn (4 at 3.03 and 2 at 3.11 Å)", "Se1": "6 Sn (4 at 2.86 and 2 at 3.11 Å)", "Se2": "6 Sn (1 at 2.84, 4 at 3.04 and 1 at 3.10 Å)"}, "shortest_distances_of_other_pairs_Å": {"Sn–Sn": 3.82}, "lowest_mixture_of_other_formulas": [{"formula": "SnSe", "space_group": "Pnma", "share_of_atoms": 0.5, "formation_energy_eV_per_atom": -0.478, "structure_is_from": "the Materials Project"}, {"formula": "SnP", "space_group": "P-3", "share_of_atoms": 0.333, "formation_energy_eV_per_atom": -0.064, "structure_is_from": "our own calculations"}, {"formula": "SnTe", "space_group": "Fm-3m", "share_of_atoms": 0.167, "formation_energy_eV_per_atom": -0.283, "structure_is_from": "the Materials Project"}], "energy_above_that_mixture_meV_per_atom": 83}, "structure": {"cell": {"a": 18.217, "b": 4.131, "c": 8.362, "beta": 103.44}, "sites": [["Sn", "4i", 0.1752, 0, 0.1044], ["Sn", "4i", 0.1754, 0, 0.5717], ["Sn", "4i", 0.4903, 0, 0.7315], ["P", "4i", 0.3318, 0, 0.6642], ["Te", "2a", 0, 0, 0], ["Se", "2c", 0, 0, 0.5], ["Se", "4i", 0.335, 0, 0.167]], "relaxed_in": "r²SCAN+rVV10", "before_relaxation": {"source": "a calculated one from the Alexandria database", "space_group": "C2/m", "cell": {"a": 18.493, "b": 4.173, "c": 8.45, "beta": 103.79}, "sites": [["Sn", "4i", 0.1754, 0, 0.1032], ["Sn", "4i", 0.1759, 0, 0.5696], ["Sn", "4i", 0.4893, 0, 0.7305], ["P", "4i", 0.3315, 0, 0.664], ["Te", "2a", 0, 0, 0], ["Se", "2c", 0, 0, 0.5], ["Se", "4i", 0.3347, 0, 0.1661]]}}, "notes_on_the_results": {"notes": ["Through its 2 P, 1 Te and 3 Se, Sn1 shares edges with 12 Sn, and corners with 6 Sn (Sn–P/Se/Te–Sn 173 to 180°). Through its 3 P and 3 Se, Sn2 shares edges with 12 Sn, and corners with 6 Sn (Sn–P/Se–Sn 173 to 180°). Through its 1 P, 2 Te and 3 Se, Sn3 shares edges with 12 Sn, and corners with 6 Sn (Sn–P/Se/Te–Sn 175 to 180°).", "The formation energy is relative to grey Sn, black P (measured enthalpies usually start from red P or else from white P, which lies higher), trigonal Te and trigonal Se.", "No lower state came from starting with parallel or opposed spins."], "on_the_method": {"known_error": "On compounds with a large volume per atom in our tests, it missed measured formation enthalpies by 0.06 eV per atom and volumes by 1.7% on average. Its competing phases and elements may have used any of our builds. Put on one zero, their energies agreed within 0.13 meV per atom in nine of ten, but about one magnetic run in fifty ended in another state."}}, "run_times": {"relaxation_and_ground_state": ["The learned potential PET-MAD, first guess at the structure, which DFT may not use (12 atoms): 18 s on 4 vCPUs (AMD EPYC).", "r²SCAN+rVV10 single point (12 atoms, 36 k-points, spin-polarised): 15 s on 4 vCPUs (AMD EPYC).", "r²SCAN+rVV10 single point, 10 runs: from 5 s (12 atoms, 120 k-points, light settings) to 35 s (24 atoms, 60 k-points, spin-polarised, light settings) on 16 vCPUs, summing to 2.2 min.", "r²SCAN+rVV10 relaxation, 2 runs (12 atoms): 24 s (144 k-points, 8 steps) and 29 s (288 k-points, 7 steps) on 16 vCPUs (AMD EPYC).", "r²SCAN+rVV10 single point with band energies (12 atoms, 160 k-points, bands at 225 k-points): 12 s on 16 vCPUs (AMD EPYC).", "r²SCAN+rVV10 single point with density of states (12 atoms, 80 k-points, 640-point k-mesh for the density of states): 15 s on 16 vCPUs (AMD EPYC).", "r²SCAN+rVV10+SOC single point with density of states (12 atoms, 80 k-points, 640-point k-mesh for the density of states): 43 s on 16 vCPUs (AMD EPYC).", "Together these used 71 vCPU-minutes."]}}